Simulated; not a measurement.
{"formula": "Rb2Ni3F8", "space_group": "C2/m", "property": "relaxed structure and formation energy", "method": {"name": "r²SCAN+U (U = 2.4 eV on Ni)", "program": "dft", "known_error": "On oxides and halides with a U in our tests, it missed measured formation enthalpies by 0.03 eV per atom and volumes by 1% on average. Its competing phases and elements may have used any of our builds. Put on one zero, their energies agreed within 0.13 meV per atom in nine of ten, but about one magnetic run in fifty ended in another state."}, "notes": ["A learned potential took the relaxation's first steps, and DFT finished it. No distortion of lower symmetry was looked for, except any that an order of spins or orbitals brings, so the crystal may be unstable against one.", "The hull is built from a list of measured and predicted phases of these elements, in the same method. Most of those were relaxed by a learned potential and then loosely by DFT, which in a few left the potential's cell as it was.", "The energies of the metals with a U, and of O₂, F₂ and Cl₂, each have a shift that is fitted to measured formation enthalpies.", "In our tests on fluorides of Cr and Co, the method favoured the metal's higher valence by about 0.2 eV per metal atom, which bears on the energy above the hull.", "A label such as Ni1 counts that element's sites, in the structure's order.", "The formation energy is relative to bcc Rb, Ni's fitted energy and F₂'s fitted energy.", "Our list of phases has no other structure of this formula, so none was compared.", "In our tests on five chlorides and bromides, the gap in r²SCAN with a U was up to 1.5 eV too narrow. We have tested no fluoride, whose gap may be several eV too narrow.", "r²SCAN+U can choose the wrong magnetic order, or give one to a crystal that really has none."], "caution": "Some of these results are doubtful; see the notes after them.", "structure": {"cell": {"a": 13.051, "b": 6.219, "c": 5.345, "beta": 108.12}, "sites": [["Rb", "4i", 0.2727, 0, 0.8244], ["Ni", "2a", 0, 0, 0], ["Ni", "4h", 0, 0.2557, 0.5], ["F", "4i", 0.0849, 0, 0.398], ["F", "4i", 0.4058, 0, 0.5346], ["F", "8j", 0.085, 0.2199, 0.8785]], "relaxed_in": "r²SCAN+U (U = 2.4 eV on Ni)", "before_relaxation": {"source": "a calculated one from the Alexandria database", "space_group": "C2/m", "cell": {"a": 13.092, "b": 6.309, "c": 5.418, "beta": 108.41}, "sites": [["Rb", "4i", 0.2747, 0, 0.8235], ["Ni", "2a", 0, 0, 0], ["Ni", "4h", 0, 0.256, 0.5], ["F", "4i", 0.0857, 0, 0.3986], ["F", "4i", 0.4046, 0, 0.5298], ["F", "8j", 0.0853, 0.2189, 0.8786]]}}, "values": {"formation_energy_eV_per_atom": -2.513, "energy_above_hull_meV_per_atom": 57, "band_gap_eV": 4.81, "gap_is_direct": false, "least_direct_gap_eV": 4.86, "density_g_per_cm3": 4.02, "volume_Å3_per_atom": 15.86, "magnetic_order": "ferromagnetic", "kind_of_order_is_decided_in_this_method": false, "net_moment_μB_per_formula_unit": 6.0, "dimensions_of_bonding": 3, "is_polar": false, "nearest_neighbours_Å": {"Ni–F": 1.99, "Rb–F": 2.66}, "neighbours": {"Rb": "6 F at 2.66 to 2.90 Å [distorted RbF₆ trigonal prism; 1 more F at 3.65 Å]", "Ni1": "6 F (4 at 1.99 and 2 at 2.07 Å) [NiF₆ octahedron, angles 81 to 99°]", "Ni2": "6 F (2 at 1.99, 2 at 2.00 and 2 at 2.10 Å) [NiF₆ octahedron, angles 80 to 99°]", "F1": "3 Ni (1 at 2.07 and 2 at 2.10 Å) and 1 Rb at 2.78 Å", "F2": "2 Ni at 2.00 Å (99° apart) and 1 Rb at 2.66 Å", "F3": "2 Ni at 1.99 Å (103° apart) and 2 Rb at 2.68 and 2.90 Å"}, "shortest_distances_of_other_pairs_Å": {"Ni–Ni": 3.04, "Rb–Rb": 3.77, "Rb–Ni": 3.79}, "lowest_mixture_of_other_formulas": [{"formula": "RbNiF3", "space_group": "Pm-3m", "share_of_atoms": 0.769, "formation_energy_eV_per_atom": -2.649, "structure_is_by_analogy": true}, {"formula": "NiF2", "space_group": "P4_2/mnm", "share_of_atoms": 0.231, "formation_energy_eV_per_atom": -2.309, "structure_is_from": "the Materials Project"}], "energy_above_that_mixture_meV_per_atom": 57}, "notes_on_the_results": {"notes": ["The lowest orders that were compared lie within 1 meV per magnetic atom of each other, so in this method the crystal would order only below about 10 K, if at all, unless other pairs of spins couple more strongly.", "Through its 6 F, each Ni shares edges with 4 Ni. That count leaves out Rb.", "The RbNiF₃ in the mixture lies 2 meV per atom below a measured form, which is in space group P6_3/mmc (COD 1526766).", "The relaxed crystal is itself among the listed phases, one from Alexandria.", "The magnetic order is undecided, since the lowest states are too close to rank with confidence.", "The gap depends on the order: in r²SCAN+U and on the same k-points, another state, with opposed spins and no net moment, has a gap that is 0.12 eV wider.", "Occupations of the d shells' natural orbitals, out of 1 for each spin, with U = 2.4 eV on Ni: Ni1, majority 1.00 × 5 and minority 1.00 × 3, 0.12, 0.09; Ni2, majority 1.00 × 5 and minority 1.00 × 3, 0.11, 0.10.", "The band gap is indirect, from the zone-boundary point k = (0, 0, 0.5) to the zone-boundary point k = (0.5, 0.5, −0.5). Both edges of the gap belong to the minority spin. The least direct gap within one spin lies at a point near k = (0, 0.22, 0.5). Here k is in the reciprocal axes of the conventional cell."]}, "run_times": {"relaxation_and_ground_state": ["The learned potential PET-OMat, first guess at the structure, which DFT may not use (13 atoms): 10 s on 4 vCPUs (AMD EPYC).", "r²SCAN+U single point, 9 runs (13 atoms): from 13 s (48 k-points, light settings) to 24 s (48 k-points, spin-polarised) on 4 vCPUs (Intel Xeon), summing to 2.7 min.", "r²SCAN+U single point, 14 runs (spin-polarised): from 5 s (26 atoms, 30 k-points, light settings) to 64 s (26 atoms, 108 k-points) on 16 vCPUs, summing to 4.7 min.", "r²SCAN+U relaxation (13 atoms, 48 k-points, spin-polarised, 5 steps): 16 s on 16 vCPUs (Intel Xeon).", "r²SCAN+U single point with band energies, 2 runs (13 atoms, 216 k-points, spin-polarised): 19 s (bands at 23 k-points) and 28 s (bands at 109 k-points) on 16 vCPUs (Intel Xeon).", "Together these used 1.7 vCPU-hours."]}}